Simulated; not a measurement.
{"material": "amorphous SiO₂/largely crystalline HfO₂ with an oxide layer of 75% Rb and 25% Ti", "family": "dipole layers between amorphous silica and largely crystalline hafnia", "design": {"dopant": "Ti", "codopant": "Rb", "share": 75}, "added_cations_1e14_per_cm2": {"Rb": 5.44, "Ti": 1.81}, "method": "Learned potentials made this structure. NEP89 quenched the two films, and PET-MAD relaxed them, and then, with every mass set to 25 u, melted the middle of the stack at 5000 K, held it at 3200 K for 4.5 ps, cooled it to 1400 K in 9 ps and then to 100 K, and relaxed it. r²SCAN at 500 eV (PAW, Γ point, dipole correction) then relaxed it for up to 12 steps, towards 0.12 eV/Å. Atoms tagged 0 stayed where the potentials put them, and those tagged 2 moved as one body. The undoped stacks' and crystalline oxides' values were calculated beforehand in the DFT code, with the same PAW files. A threshold shift is the vacuum step of a blank, which is the same stack with a layer of HfO₂, less this stack's.", "check_against_measurements": "This method missed its check: for six elements, differences between mean shifts were 0.32 V off, where 0.25 was allowed and predicting no change gives 0.44. That supports a large change's direction, and not its size. The other quantities are unchecked. No measured shift was compared for Rb. Measured with Ti alone, in other stacks: about +0.25 V for 1 nm of its oxide (Maeng et al., Applied Physics Letters 96, 082905, 2010).", "limits": "There is no silicon channel, gate metal or fixed charge, and the layer was put at the interface by hand. The potentials have no explicit long-range electrostatics. PET-MAD's energies favour large dipoles more than r²SCAN's do, so it probably exaggerates differences between layers. The slab's free faces can set its gap. The melt's height is fixed by an assumed volume for each oxide, which the added thickness mostly repeats.", "note": "This is one small glass. Its step scatters from glass to glass by 0.6 to 1.2 V, depending on the layer, so only the mean of many is a prediction. A state's shares are as the DFT code divides it among the atoms, and another division would give other shares.", "zero_of_the_shifts": "The blank only adds HfO₂ to HfO₂, which should shift nothing, yet its vacuum step lies 0.26 ± 0.05 V from that of the stack with no layer, for an unknown cause. So the zero of these shifts is unsure by about that much, and those from the blank were mostly more negative than the measured ones.", "threshold_shift_of_all_cells_V": {"mean": -1.564, "standard_error": 0.106, "cells": 126, "mean_from_the_stack_with_no_layer": -1.302}, "r2SCAN": {"vacuum_step_hafnia_less_silica_eV": 0.994, "slab_gap_eV": 2.68, "highest_filled_state_shares": {"O": 0.94, "Si": 0.0, "Hf": 0.06, "Rb": 0.01, "Ti": 0.0}, "lowest_empty_state_shares": {"O": 0.71, "Si": 0.26, "Hf": 0.0, "Rb": 0.03, "Ti": 0.0}, "threshold_shift_V": -2.619, "largest_force_left_eV_per_angstrom": 0.108, "dopants": {"Rb": {"effective_coordination_number": 5.77, "oxygen_bond_angstrom": 2.907, "share_of_its_oxygens_on_Si": 0.47, "share_of_its_oxygens_on_Hf": 0.5}, "Ti": {"effective_coordination_number": 3.97, "oxygen_bond_angstrom": 1.839, "share_of_its_oxygens_on_Si": 0.12, "share_of_its_oxygens_on_Hf": 0.62}}, "Si_O_Si_bridges": 46, "oxygens_on_one_Si": 4, "O_O_bonds": 0}, "structure_from_the_learned_potentials": {"cell_angstrom": [10.5, 10.5, 29.0], "elements": "O Si O O O O O O O O O O O Si Si Si O O Si Si O O O O Si Si O Si Si O Si O Si O O O O Si O Si Si O O O Si O O O O O Si O O O O O O O Si O Si O Si O O Si Si Si Si O O O O Hf O O O Hf O O O Hf O O Hf O O Hf Hf O O Hf O O O O Hf O O O O Hf Hf O Hf O Hf Hf O Hf O O O Hf O O Hf O O Hf O O O Hf Hf O Hf O O O O Hf Hf O O Hf O O O O O Hf O O O Rb Rb O Ti O Rb Rb O Ti Rb O O O Rb", "tags": "100110001110111100110010000011100110110001111101011010011110000111001100121121222111221122211111122121222221211212221121221121112212211221112221111111111111111", "positions_angstrom": [[7.603, 9.191, 12.176], [8.002, 7.991, 5.888], [7.133, 3.147, 7.259], [8.017, 6.491, 9.271], [1.202, 6.232, 10.553], [8.863, 3.274, 5.351], [6.727, 7.056, 5.501], [1.797, 2.548, 8.338], [9.489, 7.258, 11.815], [3.228, 8.132, 12.63], [5.518, 5.634, 12.708], [3.029, 1.208, 6.424], [10.17, 9.882, 11.96], [6.601, 10.299, 12.974], [9.959, 3.32, 11.604], [2.581, 7.119, 13.825], [7.755, 9.486, 5.226], [6.931, 1.698, 5.002], [5.15, 4.99, 11.373], [3.639, 9.576, 12.085], [6.109, 5.636, 7.634], [7.339, 0.576, 7.362], [10.474, 3.38, 10.066], [2.779, 5.827, 8.24], [5.842, 5.8, 6.047], [6.678, 1.872, 8.129], [9.803, 2.257, 7.807], [6.895, 0.259, 5.804], [4.324, 8.748, 9.278], [3.226, 5.756, 14.209], [0.306, 6.277, 11.928], [10.271, 7.116, 8.019], [10.006, 3.238, 6.488], [2.272, 0.1, 12.0], [5.57, 3.331, 11.456], [5.298, 10.439, 5.806], [6.023, 5.318, 10.078], [6.944, 2.481, 11.243], [10.113, 4.796, 6.934], [2.876, 5.554, 6.64], [8.895, 7.682, 8.677], [7.025, 2.007, 9.683], [8.349, 3.18, 11.652], [4.284, 9.742, 10.568], [9.038, 8.787, 11.465], [0.23, 1.979, 12.239], [8.03, 8.326, 7.473], [3.589, 5.183, 10.735], [1.516, 6.285, 6.055], [4.962, 10.046, 12.924], [0.729, 0.541, 11.565], [4.183, 9.732, 7.972], [6.819, 1.187, 12.174], [0.881, 2.665, 5.839], [4.234, 6.1, 5.916], [9.054, 8.823, 9.832], [1.062, 6.854, 13.206], [3.111, 7.766, 9.683], [2.67, 6.206, 9.827], [3.01, 3.944, 6.446], [10.464, 6.344, 6.595], [6.355, 4.455, 5.232], [4.367, 0.51, 7.009], [10.348, 4.731, 12.279], [0.64, 0.862, 9.937], [6.425, 6.39, 9.009], [2.219, 2.569, 6.758], [7.271, 3.165, 5.646], [0.362, 2.207, 9.037], [5.661, 7.835, 9.13], [9.401, 7.14, 5.589], [5.075, 1.674, 7.912], [3.004, 9.835, 17.996], [9.148, 10.116, 23.57], [4.247, 10.011, 20.129], [2.834, 7.266, 17.979], [5.648, 8.653, 22.177], [9.251, 5.279, 19.994], [2.148, 0.876, 21.99], [2.149, 3.401, 22.178], [7.399, 0.91, 23.946], [7.154, 7.373, 17.769], [0.444, 8.14, 17.363], [7.409, 4.918, 20.493], [7.397, 7.534, 22.466], [3.896, 6.16, 23.938], [8.436, 8.805, 17.313], [6.334, 0.081, 20.01], [2.149, 10.118, 23.571], [3.899, 8.968, 23.998], [9.146, 0.87, 21.987], [6.186, 0.71, 16.318], [7.54, 5.515, 16.871], [7.418, 1.904, 20.379], [6.412, 8.599, 19.491], [5.509, 6.412, 18.711], [7.443, 3.561, 17.492], [3.898, 0.91, 23.941], [2.148, 8.651, 22.179], [4.324, 0.985, 15.826], [5.649, 6.127, 21.985], [2.135, 6.565, 19.722], [3.898, 2.285, 22.471], [9.148, 3.396, 22.182], [5.648, 4.869, 23.567], [7.395, 3.72, 23.996], [3.897, 7.536, 22.468], [2.086, 3.365, 19.751], [7.397, 8.968, 23.993], [4.506, 8.439, 18.701], [0.483, 10.412, 19.311], [0.4, 3.717, 23.996], [8.729, 6.945, 19.132], [5.649, 10.119, 23.57], [9.15, 8.647, 22.178], [0.396, 6.158, 23.946], [9.187, 1.507, 19.442], [5.58, 8.369, 16.924], [9.152, 6.12, 21.986], [2.495, 0.405, 19.738], [2.142, 6.124, 21.988], [3.899, 3.719, 23.996], [0.828, 4.982, 19.425], [9.735, 8.797, 18.884], [0.398, 7.531, 22.472], [0.476, 7.588, 20.311], [5.524, 4.971, 19.988], [3.778, 7.467, 20.419], [0.399, 8.967, 23.998], [7.398, 6.161, 23.938], [8.406, 1.602, 17.589], [2.148, 4.868, 23.57], [7.397, 2.283, 22.472], [5.829, 3.654, 18.552], [3.416, 4.859, 19.781], [0.399, 2.282, 22.47], [5.648, 3.402, 22.176], [2.25, 1.97, 18.307], [3.572, 2.141, 20.422], [0.443, 2.354, 20.389], [5.651, 0.876, 21.989], [9.148, 4.868, 23.57], [0.396, 0.908, 23.942], [8.387, 10.154, 19.672], [9.062, 3.685, 18.794], [0.494, 5.38, 15.948], [4.144, 5.129, 16.676], [6.987, 10.35, 14.518], [1.947, 8.8, 16.748], [1.492, 10.46, 15.998], [6.378, 7.298, 14.396], [4.357, 3.21, 14.059], [6.609, 2.589, 15.919], [2.611, 1.331, 16.488], [9.645, 0.802, 15.218], [5.814, 0.565, 18.225], [2.083, 2.738, 15.677], [2.383, 8.027, 15.15], [3.569, 2.052, 10.289]]}, "structure_after_r2SCAN": {"cell_angstrom": [10.5, 10.5, 29.0], "elements": "O Si O O O O O O O O O O O Si Si Si O O Si Si O O O O Si Si O Si Si O Si O Si O O O O Si O Si Si O O O Si O O O O O Si O O O O O O O Si O Si O Si O O Si Si Si Si O O O O Hf O O O Hf O O O Hf O O Hf O O Hf Hf O O Hf O O O O Hf O O O O Hf Hf O Hf O Hf Hf O Hf O O O Hf O O Hf O O Hf O O O Hf Hf O Hf O O O O Hf Hf O O Hf O O O O O Hf O O O Rb Rb O Ti O Rb Rb O Ti Rb O O O Rb", "tags": "100110001110111100110010000011100110110001111101011010011110000111001100121121222111221122211111122121222221211212221121221121112212211221112221111111111111111", "positions_angstrom": [[7.644, 9.218, 12.183], [8.002, 7.991, 5.888], [7.133, 3.147, 7.259], [8.011, 6.492, 9.268], [1.236, 6.246, 10.571], [8.863, 3.274, 5.351], [6.727, 7.056, 5.501], [1.797, 2.548, 8.338], [9.61, 7.32, 11.888], [3.154, 8.316, 12.631], [5.686, 5.87, 12.529], [3.029, 1.208, 6.424], [10.21, 9.921, 11.94], [6.65, 10.351, 12.973], [9.97, 3.381, 11.589], [2.635, 7.35, 13.92], [7.755, 9.486, 5.226], [6.931, 1.698, 5.002], [5.219, 5.037, 11.341], [3.651, 9.711, 12.072], [6.109, 5.636, 7.634], [7.339, 0.576, 7.362], [10.495, 3.428, 10.046], [2.779, 5.827, 8.24], [5.842, 5.8, 6.047], [6.678, 1.872, 8.129], [9.803, 2.257, 7.807], [6.895, 0.259, 5.804], [4.324, 8.762, 9.291], [3.613, 6.223, 14.356], [0.394, 6.296, 11.988], [10.271, 7.116, 8.019], [10.006, 3.238, 6.488], [2.302, 0.252, 11.959], [5.604, 3.38, 11.563], [5.298, 10.439, 5.806], [6.034, 5.169, 9.97], [6.965, 2.529, 11.254], [10.113, 4.796, 6.934], [2.876, 5.554, 6.64], [8.895, 7.682, 8.677], [6.987, 2.052, 9.681], [8.358, 3.271, 11.592], [4.276, 9.791, 10.539], [9.081, 8.81, 11.493], [0.215, 2.036, 12.216], [8.03, 8.326, 7.473], [3.641, 5.24, 10.738], [1.516, 6.285, 6.055], [5.002, 10.153, 12.865], [0.735, 0.606, 11.566], [4.183, 9.732, 7.972], [6.93, 1.211, 12.14], [0.881, 2.665, 5.839], [4.234, 6.1, 5.916], [9.068, 8.797, 9.848], [1.23, 6.743, 13.26], [3.092, 7.795, 9.654], [2.688, 6.232, 9.835], [3.01, 3.944, 6.446], [10.464, 6.344, 6.595], [6.355, 4.455, 5.232], [4.367, 0.51, 7.009], [10.367, 4.77, 12.276], [0.619, 0.89, 9.93], [6.422, 6.362, 9.024], [2.219, 2.569, 6.758], [7.271, 3.165, 5.646], [0.36, 2.231, 9.044], [5.642, 7.8, 9.171], [9.401, 7.14, 5.589], [5.075, 1.674, 7.912], [2.998, 10.336, 18.013], [9.18, 10.675, 23.599], [4.285, 10.526, 20.145], [2.833, 7.785, 18.014], [5.68, 9.211, 22.206], [9.269, 5.804, 20.046], [2.18, 1.434, 22.019], [2.181, 3.959, 22.207], [7.431, 1.468, 23.975], [7.192, 7.842, 17.788], [0.429, 8.719, 17.382], [7.413, 5.537, 20.545], [7.429, 8.093, 22.495], [3.928, 6.719, 23.967], [8.412, 9.339, 17.346], [6.383, 0.594, 20.071], [2.181, 10.676, 23.6], [3.931, 9.527, 24.027], [9.178, 1.428, 22.016], [6.103, 0.743, 16.369], [7.581, 5.9, 16.891], [7.44, 2.416, 20.404], [6.444, 9.069, 19.501], [5.485, 6.937, 18.592], [7.488, 3.872, 17.516], [3.93, 1.469, 23.97], [2.18, 9.209, 22.208], [4.325, 1.233, 15.818], [5.681, 6.685, 22.014], [2.163, 7.089, 19.786], [3.93, 2.844, 22.5], [9.18, 3.954, 22.211], [5.68, 5.428, 23.596], [7.427, 4.278, 24.026], [3.929, 8.095, 22.497], [2.129, 3.888, 19.768], [7.429, 9.527, 24.022], [4.524, 8.968, 18.738], [0.52, 10.92, 19.409], [0.432, 4.276, 24.026], [8.783, 7.436, 19.071], [5.681, 10.677, 23.599], [9.182, 9.206, 22.208], [0.428, 6.717, 23.976], [9.278, 2.007, 19.575], [5.658, 9.076, 16.918], [9.184, 6.678, 22.015], [2.536, 0.932, 19.784], [2.174, 6.683, 22.017], [3.931, 4.278, 24.025], [0.871, 5.514, 19.394], [9.747, 9.33, 18.952], [0.43, 8.089, 22.501], [0.486, 8.107, 20.332], [5.558, 5.536, 19.957], [3.826, 7.992, 20.437], [0.431, 9.525, 24.027], [7.43, 6.72, 23.967], [8.752, 2.112, 17.713], [2.18, 5.427, 23.599], [7.429, 2.841, 22.501], [5.876, 4.173, 18.572], [3.454, 5.39, 19.851], [0.431, 2.841, 22.5], [5.68, 3.961, 22.205], [2.296, 2.479, 18.319], [3.599, 2.668, 20.441], [0.5, 2.912, 20.427], [5.683, 1.435, 22.018], [9.18, 5.426, 23.599], [0.428, 1.466, 23.971], [8.417, 10.638, 19.764], [9.027, 4.238, 18.888], [0.07, 5.996, 16.372], [3.849, 5.404, 16.874], [6.982, 10.429, 14.513], [1.96, 9.245, 16.749], [1.542, 10.889, 15.958], [6.162, 7.387, 14.519], [4.717, 3.592, 14.303], [6.779, 2.654, 16.032], [2.654, 1.745, 16.513], [9.518, 0.889, 15.454], [5.901, 1.077, 18.277], [2.289, 3.176, 15.665], [2.198, 8.312, 15.142], [3.581, 2.185, 10.334]]}, "run_times": ["melt and quench of 2 cells with the learned potential PET-MAD, 64 runs (159 atoms): 2,963 to 5,869 s each on 4 vCPUs (AMD EPYC, Intel Xeon).", "r²SCAN relaxation, 126 runs (159 atoms): 98 to 1,283 s each on 16 vCPUs (AMD EPYC, Intel Xeon).", "HSE06 single point, 4 runs (159 atoms): 597 to 708 s each on 16 vCPUs (AMD EPYC)."]}